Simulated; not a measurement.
{"formula": "SrMgRh2Ga2", "space_group": "P-3m1", "property": "Bader charges", "method": {"name": "r²SCAN, with Bader's analysis of the density", "program": "our DFT code", "known_error": "In our tests on over 100 crystals, our DFT code's and VASP's mean charges of an element differed by 0.01 e in the median, and by about 0.3 e at most, in perchlorates, where our DFT code's match a calculation with all the electrons."}, "notes": ["A Bader charge is not an oxidation state: in a salt it's usually smaller, and in an alloy it also counts how the atoms share the space.", "Our own script averages the atoms' charges, and gives any maximum of the density on a bond between two like atoms of a non-metal or metalloid to those atoms.", "Electrons between the atoms, as in an electride, count as an atom's unless the density has a maximum there."], "values": {"mean_charges_e": {"Sr": 1.39, "Mg": 1.59, "Rh": -1.35, "Ga": -0.14}, "mean_basin_volumes_Å3": {"Sr": 20.5, "Mg": 5.5, "Rh": 25.8, "Ga": 20.3}}, "structure": {"cell": {"a": 4.292, "c": 7.406}, "sites": [["Sr", "1a", 0, 0, 0], ["Mg", "1b", 0, 0, 0.5], ["Rh", "2d", "1/3", "2/3", 0.3581], ["Ga", "2d", "1/3", "2/3", 0.7022]], "relaxed_in": "r²SCAN", "starting_structure": "a calculated one from the Alexandria database"}, "ground_state": {"method": "r²SCAN", "program": "our DFT code", "energy_above_hull_meV_per_atom": 1, "magnetic_order": "none"}, "run_times": {"this_property": ["Our DFT code, r²SCAN single point with Bader charges (6 atoms, 972 k-points): 16 s on 4 vCPUs (AMD EPYC)."]}}